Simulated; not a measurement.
{"formula": "Y2Fe4RhB4", "space_group": "Fmmm", "property": "magnetocrystalline anisotropy and orbital moments", "method": {"name": "r²SCAN with spin–orbit coupling, in the projected form, by second variation, summed by tetrahedra, without the spins' canting", "program": "dft", "known_error": "On 20 ferromagnetic metals in our tests, given their measured structures and orders, it had the measured easy direction for 16 and the anisotropy constant within a factor of two for 10, but another order can reverse its sign. r²SCAN has no unique form for spins that can tilt. On 60 random magnets with small cells, in the DFT code but with smearing, older PAW data and coarser k-meshes, the spin–orbit part in its multicollinear form, which we trust less, differed from the projected form's by a median of 21%, and had the other sign for 6."}, "notes": ["The anisotropy is for 0 K, and includes the dipolar energy. We haven't tested the orbital moments against measurements.", "The remaining notes are on the crystal's structure and ground state.", "r²SCAN puts the magnetic metals Cr, Fe and Co too low in energy beside many of their compounds, so one that has been made can seem unstable, most of all where that element is among its competing phases.", "r²SCAN can give a metal moments that are too large, or that the real one lacks, and can choose the wrong order."], "structure": {"cell": {"a": 5.036, "b": 9.782, "c": 10.833}, "sites": [["Y", "8i", 0, 0, 0.3503], ["Fe", "8e", 0.25, 0.25, 0], ["Fe", "8f", 0.25, 0.25, 0.25], ["Rh", "4a", 0, 0, 0], ["B", "16m", 0, 0.1613, 0.1376]], "relaxed_in": "r²SCAN", "starting_structure": "a calculated one from the Open Quantum Materials Database"}, "values": {"anisotropy_constant_MJ_per_m3": 0.32, "anisotropy_energy_meV_per_magnetic_atom": 0.13, "easy_axis": "c", "hard_axis": "a", "direction_is_clear_of_the_k_point_error": true, "orbital_moments_μB": {"spins along c": {"Y": -0.001, "Fe1": 0.054, "Fe2": 0.012, "Rh": 0.012}, "spins along b": {"Y": -0.004, "Fe1": 0.031, "Fe2": 0.004, "Rh": 0.009}}}, "ground_state": {"method": "r²SCAN", "program": "dft", "energy_above_hull_meV_per_atom": 72, "magnetic_order": "ferrimagnetic"}, "notes_on_the_results": {"notes": ["In the calculated order, spins are parallel out to 5.04 Å, and opposed in all of the Fe1–Fe1 pairs at 5.42 Å and in none at 5.50 Å. That leaves out the Fe atoms with smaller moments. An element's sites are numbered as they come in the structure. The real crystal's pattern can be another.", "Spin–orbit coupling is added to the collinear state by second variation. In r²SCAN the spin moments within atomic spheres are Y ±0.08; Fe1 2.06 and −2.16; Fe2 0.20; Rh 0.04 and −0.10; B ±0.03 μB.", "The easiest direction is c. Spins along b cost 0.134 meV per magnetic atom more, and along a, the hardest, 0.204. The barrier between the first two is K = 0.321 MJ/m³, to within about 0.036 from the k-points and how they are summed.", "In meV per magnetic atom, the energy along b less that along c is made of +0.124 from spin–orbit coupling in second variation with smearing, +0.030 from removing the smearing and −0.020 from the dipolar fields between the atoms (without a sample's shape). Half the change in each element's spin–orbit energy is Y −0.011, Fe +0.044, Rh +0.087, B +0.000. That splits what two elements cause together equally between them, and would add up to the first part if second order were exact.", "Orbital moments are means over a site's atoms, projected on orthogonalised (Löwdin) atomic orbitals, in second variation, and positive where parallel to the atom's spin.", "The dipolar part is summed over the spin density of the run without spin–orbit coupling. It leaves out each atom's field on itself, taking an atom to be all the points that lie nearest to it. With touching spheres as the atoms, it would be −0.018 meV per magnetic atom, in place of −0.020.", "In its projected form, r²SCAN sees the spin density only along the direction that is being tested, so a tilt of the spins away from that direction has no exchange field. Symmetry lets the spins cant when they lie along some of these directions. The projected form leaves out the energy of that canting, which can exceed the whole anisotropy, and reverse its sign.", "The finest k-mesh has 1,536 points. The directions' energies are summed on it by tetrahedra, which have no smearing but converge more slowly with the k-mesh. The density, the spin and orbital moments and the elements' shares have a Gaussian smearing of 0.1 eV. The PAW data and the cutoff, of 561 eV, are the defaults of the DFT code."]}, "run_times": {"this_property": ["r²SCAN single point (22 atoms, 192 k-points, spin-polarised): 82 s on 8 vCPUs (Intel Xeon).", "NumPy and SciPy, dipolar sum over the spin density: 15 s on 8 vCPUs (Intel Xeon).", "r²SCAN single point with force-theorem magnetic anisotropy, continued from the converged state, 2 runs (22 atoms, 192 k-points, spin-polarised): 2.5 min and 10 min (1,536-point k-mesh for the non-self-consistent bands) on 8 vCPUs (Intel Xeon).", "Together these used 1.9 vCPU-hours."]}}